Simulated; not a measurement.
{"formula": "CaSeO4", "space_group": "P6_422", "property": "electric field gradients and quadrupole couplings", "method": {"name": "r²SCAN", "program": "dft", "known_error": "In our tests on 74 crystals, 83 quadrupole couplings of various elements lay typically 10% from the measured ones, and within 25% four times in five, though small ones can be far off."}, "notes": ["The gradients are for atoms at rest. Vzz is the tensor's principal value of largest size. A coupling is the size of eQVzz/h, for the isotope's tabulated quadrupole moment Q (Stone, IAEA, INDC(NDS)-0833, 2021).", "The remaining notes are on the crystal's structure and ground state.", "The gap in r²SCAN is typically 20 to 30% too narrow, by our tests."], "caution": "The crystal's structure or ground state is in some doubt; see the notes after the results.", "values": {"sites": {"Ca": {"Vzz_1e21_V_per_m2": -3.17, "asymmetry": 0.54, "isotope": "43Ca", "quadrupole_coupling_size_MHz": 3.13, "highest_NQR_line_MHz": 0.65}, "Se": {"Vzz_1e21_V_per_m2": -0.34, "asymmetry": 0.22}, "O": {"Vzz_1e21_V_per_m2": 16.7, "asymmetry": 0.09, "Vzz_axis": "towards a neighbouring Se", "isotope": "17O", "quadrupole_coupling_size_MHz": 10.3, "highest_NQR_line_MHz": 3.1}}}, "structure": {"cell": {"a": 7.177, "c": 6.612}, "sites": [["Ca", "3c", 0.5, 0, 0], ["Se", "3d", 0.5, 0, 0.5], ["O", "12k", 0.1434, 0.4423, 0.679]], "relaxed_in": "r²SCAN", "starting_structure": "a guess, made by putting other elements into another crystal's structure, and relaxing or resizing it with learned potentials"}, "ground_state": {"method": "r²SCAN", "program": "dft", "energy_above_hull_meV_per_atom": 21, "magnetic_order": "none"}, "notes_on_the_results": {"notes": ["Among the atoms of O, Vzz lies along 12 different directions.", "By Löwdin's projections, O's p orbital along the axis of Vzz holds 1.38 electrons, and the two across it 1.80 each on average. These counts move charge from anions to cations, so they compare only between sites with like neighbours, and to about 0.03 electron. In our tests such counts followed large changes of a gradient, but not always those of about 10%.", "The remaining notes are on the crystal's structure and ground state.", "The crystal lies 21 meV per atom above another structure of this formula, one from the Materials Project in space group Cmce."]}, "run_times": {"this_property": ["r²SCAN single point with electric field gradients (18 atoms, 162 k-points): 21 s on 4 vCPUs (AMD EPYC).", "r²SCAN single point (18 atoms, 162 k-points): 31 s on 4 vCPUs (AMD EPYC).", "Together these used 3.5 vCPU-minutes."]}}